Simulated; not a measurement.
{"material": "amorphous Al₅₀Si₅₀ oxynitride with 8% N", "family": "silicate glasses and oxynitrides", "design": {"base": "Si", "second": "Al", "second_percent": 50, "third": null, "third_percent": 0, "fourth": null, "fourth_percent": 0, "nitrogen": 8}, "nominal_atomic_percent": {"Al": 18.64, "N": 5.02, "O": 57.71, "Si": 18.64}, "method": "One cell of this glass, which learned potentials quenched from the melt and DFT then relaxed. One cell's values scatter about the glass's. Springs kept the hot anions from pairing. So fast a quench leaves more disorder than a real glass has, and the composition may really crystallise or unmix. VASP then calculated the cells in r²SCAN+rVV10 at one k-point, without spin. A learned potential proposes how the ions follow a strain or a field, and directions in which it slides are pinned. That can leave one cell's modulus a fifth too high. The moduli are Voigt's averages, an upper bound. Neighbours are counted within 1.32 times the cation's usual distance to its three nearest anions, and their means are over the cations. The mean bond length averages each kind of bond's median. The formation energy is from the elements' crystals and molecules, with no correction. The electrons' responses are plain r²SCAN's. The spectrum is of independent electrons on a finer mesh, with the empty bands raised by HSE06's shift. Tauc's line is fitted where α is 30,000 to 200,000 per cm, and no gap is given where it ends well below the cells' lowest transitions. The index is at 633 nm, from ε∞ in a finite field, with that spectrum's dispersion.", "check_against_measurements": {"summary": "Against measurements on dense films and bulk glasses of oxides and oxynitrides, this method's mean error, and its root-mean-square error in a change, were: density 1% low and 5% (45 cases); Young's modulus 18% low and 21% (29 cases); index 1% high and 3% (34 cases); dielectric constant κ 3% low and 37% (76 cases); Tauc gap 13% low and 23% (31 cases, and 1 with no value). Over amorphous materials of all sorts, they were 1% high and 2% for 50 bond lengths, and 1% high and 13% for 53 coordination numbers. No formation energy or thermal conductivity was compared.", "properties": {"density": {"bar": "met", "least_change_taken_as_resolved": "12%"}, "Young's modulus": {"bar": "missed, with an error in a change of 21% (23% among films), against a bar of 11% and 64% for predicting no change", "least_change_taken_as_resolved": "26%"}, "refractive index": {"bar": "missed, with an error in a change of 4.1% among films, against a bar of 3.5% and 19% for predicting no change", "least_change_taken_as_resolved": "7%"}, "dielectric constant κ": {"bar": "missed, with an error in a change of 37% (45% among films), against a bar of 15% and 90% for predicting no change", "least_change_taken_as_resolved": "45%"}, "Tauc gap": {"bar": "missed, with an error in a change of 23%, against a bar of 9% and 39% for predicting no change", "least_change_taken_as_resolved": "26%"}, "mean bond length": {"bar": "missed, with an error in a change of 2.7% among films, against a bar of 2% and 22% for predicting no change", "least_change_taken_as_resolved": "4%"}, "mean coordination number": {"bar": "missed, with an error in a change of 13% (15% among films), against a bar of 10% and 69% for predicting no change", "least_change_taken_as_resolved": "17%"}}}, "atoms_in_the_cell": {"Al": 19, "N": 5, "O": 59, "Si": 19}, "density_g_per_cm3": 2.623, "youngs_modulus_gpa": 106.351, "mean_coordination": 4.158, "mean_bond_length_angstrom": 1.715, "formation_energy_ev_per_atom": -2.872, "static_dielectric_constant": 5.625, "refractive_index": 1.593, "tauc_gap_ev": 5.98, "bulk_modulus_gpa": 75.55, "shear_modulus_gpa": 42.023, "electronic_dielectric_constant": 2.503, "hse06_gap_between_levels_at_gamma_ev": 4.871, "failures": [], "structure_from_the_learned_potential": {"cubic_cell_side_angstrom": 10.936, "positions_angstrom": {"Al": [[1.455, 7.42, 6.95], [2.703, 8.309, 9.563], [10.624, 8.707, 9.34], [8.178, 0.497, 5.348], [7.601, 5.264, 10.656], [5.811, 9.653, 4.701], [10.365, 5.566, 6.206], [10.397, 5.007, 9.471], [7.116, 2.518, 1.19], [10.704, 7.164, 3.838], [7.584, 0.354, 9.768], [3.53, 5.307, 7.986], [2.656, 5.959, 2.631], [2.462, 4.437, 5.605], [7.767, 8.073, 9.663], [5.391, 9.763, 7.93], [0.22, 2.887, 0.789], [10.629, 6.009, 1.148], [8.586, 2.779, 9.838]], "N": [[0.984, 7.051, 2.292], [2.013, 4.681, 3.853], [10.571, 8.702, 0.364], [3.049, 4.153, 9.375], [5.998, 0.146, 9.001]], "O": [[4.825, 10.221, 6.279], [6.834, 1.357, 4.796], [2.308, 8.575, 0.274], [1.814, 2.624, 0.255], [6.827, 6.492, 9.614], [8.648, 10.821, 6.839], [2.307, 5.854, 6.771], [6.505, 8.4, 8.203], [3.161, 6.603, 9.468], [8.759, 1.345, 8.793], [8.398, 4.19, 8.692], [5.399, 10.248, 3.154], [4.961, 6.237, 7.658], [8.218, 9.753, 10.307], [10.536, 10.338, 8.74], [7.557, 6.132, 7.14], [1.194, 8.115, 8.623], [0.153, 7.199, 5.766], [9.338, 5.669, 10.79], [9.257, 7.763, 8.921], [10.636, 2.912, 4.077], [7.175, 3.57, 10.722], [0.857, 5.59, 10.561], [1.661, 1.922, 8.628], [9.121, 4.335, 6.136], [3.781, 1.441, 9.976], [10.794, 1.304, 6.906], [7.642, 9.859, 4.582], [10.827, 5.476, 7.876], [7.872, 7.904, 0.712], [6.61, 3.714, 6.67], [2.418, 0.467, 6.609], [7.953, 1.38, 0.187], [4.055, 4.178, 6.388], [4.989, 10.626, 0.555], [3.928, 9.645, 9.136], [4.119, 6.676, 3.269], [5.429, 8.061, 5.134], [2.661, 8.682, 6.635], [8.62, 10.01, 2.03], [10.21, 3.292, 10.282], [7.597, 3.005, 2.795], [9.463, 0.484, 4.045], [10.018, 8.768, 3.939], [1.125, 0.818, 3.906], [10.552, 1.589, 1.802], [2.969, 10.012, 4.422], [10.448, 5.432, 4.328], [3.258, 0.614, 2.335], [1.63, 3.053, 6.214], [6.818, 7.354, 3.174], [1.297, 9.753, 2.341], [3.056, 5.422, 1.02], [9.328, 6.663, 2.389], [7.028, 5.549, 1.333], [5.707, 1.681, 2.164], [5.243, 3.211, 4.322], [0.032, 4.342, 1.914], [5.924, 5.553, 4.893]], "Si": [[4.795, 0.257, 2.05], [7.943, 4.533, 7.15], [0.398, 4.292, 3.558], [5.486, 6.873, 4.063], [6.373, 6.745, 8.023], [4.613, 0.085, 9.954], [7.744, 6.779, 2.001], [3.114, 10.071, 6.029], [2.591, 2.567, 9.79], [8.955, 9.836, 3.587], [1.438, 1.72, 7.049], [9.792, 0.447, 7.83], [9.0, 9.153, 0.722], [2.17, 10.744, 3.227], [10.691, 1.477, 3.382], [1.09, 8.509, 1.321], [6.394, 2.349, 3.628], [5.468, 4.198, 5.609], [2.536, 5.39, 10.461]]}}, "structure_relaxed_by_dft": {"cubic_cell_side_angstrom": 10.925, "positions_angstrom": {"Al": [[1.453, 7.417, 6.947], [2.704, 8.304, 9.551], [10.619, 8.703, 9.336], [8.18, 0.485, 5.363], [7.591, 5.266, 10.646], [5.809, 9.628, 4.7], [10.357, 5.557, 6.195], [10.378, 5.007, 9.461], [7.104, 2.52, 1.185], [10.7, 7.156, 3.83], [7.578, 0.358, 9.75], [3.521, 5.299, 7.98], [2.648, 5.955, 2.627], [2.456, 4.438, 5.599], [7.761, 8.076, 9.646], [5.391, 9.761, 7.916], [0.204, 2.879, 0.793], [10.621, 6.005, 1.146], [8.573, 2.781, 9.825]], "N": [[0.991, 7.043, 2.288], [2.008, 4.669, 3.845], [10.562, 8.699, 0.366], [3.038, 4.144, 9.37], [5.99, 0.161, 8.98]], "O": [[4.826, 10.215, 6.26], [6.859, 1.367, 4.797], [2.307, 8.565, 0.271], [1.8, 2.616, 0.261], [6.836, 6.492, 9.597], [8.642, 10.778, 6.85], [2.311, 5.857, 6.759], [6.503, 8.397, 8.185], [3.153, 6.597, 9.451], [8.756, 1.354, 8.776], [8.395, 4.201, 8.685], [5.405, 10.219, 3.152], [4.964, 6.206, 7.662], [8.204, 9.749, 10.297], [10.54, 10.342, 8.756], [7.555, 6.133, 7.115], [1.193, 8.108, 8.617], [0.16, 7.19, 5.755], [9.326, 5.671, 10.786], [9.254, 7.767, 8.906], [10.61, 2.911, 4.078], [7.166, 3.574, 10.709], [0.851, 5.59, 10.555], [1.637, 1.918, 8.62], [9.114, 4.323, 6.12], [3.762, 1.434, 9.964], [10.781, 1.288, 6.88], [7.633, 9.843, 4.591], [10.819, 5.462, 7.865], [7.86, 7.904, 0.715], [6.6, 3.708, 6.679], [2.424, 0.476, 6.601], [7.946, 1.384, 0.179], [4.044, 4.17, 6.389], [4.995, 10.613, 0.551], [3.929, 9.629, 9.124], [4.106, 6.674, 3.281], [5.424, 8.038, 5.154], [2.658, 8.679, 6.632], [8.61, 10.004, 2.038], [10.197, 3.297, 10.273], [7.593, 3.022, 2.784], [9.463, 0.472, 4.058], [10.016, 8.755, 3.939], [1.129, 0.829, 3.906], [10.531, 1.579, 1.806], [2.963, 9.998, 4.412], [10.437, 5.428, 4.319], [3.265, 0.615, 2.331], [1.624, 3.054, 6.204], [6.807, 7.35, 3.179], [1.288, 9.756, 2.333], [3.058, 5.421, 1.018], [9.322, 6.664, 2.383], [7.01, 5.555, 1.332], [5.716, 1.669, 2.167], [5.23, 3.189, 4.325], [0.029, 4.337, 1.908], [5.921, 5.529, 4.886]], "Si": [[4.805, 0.247, 2.05], [7.938, 4.531, 7.141], [0.394, 4.282, 3.553], [5.48, 6.858, 4.069], [6.371, 6.741, 8.007], [4.613, 0.089, 9.94], [7.736, 6.781, 2.002], [3.115, 10.067, 6.018], [2.574, 2.559, 9.781], [8.946, 9.819, 3.594], [1.431, 1.719, 7.035], [9.787, 0.442, 7.827], [8.99, 9.152, 0.726], [2.168, 10.743, 3.219], [10.673, 1.473, 3.39], [1.089, 8.502, 1.321], [6.4, 2.353, 3.628], [5.458, 4.178, 5.613], [2.53, 5.386, 10.45]]}}, "run_times": ["melt and quench on the learned potential PET-MAD-S 1.6 (with VASP's single points, to correct its pressure), 6 runs (102 atoms): 4,605 to 7,487 s each on 4 vCPUs (AMD EPYC).", "r²SCAN+rVV10 relaxation in VASP, 6 runs (102 atoms): 243 to 564 s each on 16 vCPUs (AMD EPYC, Intel Xeon).", "r²SCAN response to a field in VASP, 4 runs (102 atoms): 932 to 1,365 s each on 16 vCPUs (AMD EPYC).", "r²SCAN+rVV10 force constants in VASP, 4 runs (102 atoms): 320 to 541 s each on 16 vCPUs (AMD EPYC, Intel Xeon).", "r²SCAN+rVV10 elastic constants in VASP, 5 runs (102 atoms): 623 to 928 s each on 16 vCPUs (AMD EPYC, Intel Xeon).", "HSE06 levels in VASP, 4 runs (102 atoms): 96 to 162 s each on 16 vCPUs (AMD EPYC).", "r²SCAN optical spectrum in VASP, 4 runs (102 atoms): 446 to 695 s each on 16 vCPUs (AMD EPYC, Intel Xeon).", "r²SCAN response to a field in VASP (again, by damped steps, as the Born charges had missed their sum rule), 2 runs (102 atoms): 886 to 2,041 s each on 16 vCPUs (AMD EPYC).", "r²SCAN+rVV10 elastic constants in VASP, with no result: 918 s on 16 vCPUs (Intel Xeon)."]}